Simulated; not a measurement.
{"formula": "LaZnFeTiO6", "space_group": "Pc", "property": "band gap", "method": {"name": "HSE06, without phonons or spin–orbit coupling", "program": "dft", "known_error": "In our tests on 44 magnetic insulators of 3d metals, HSE06 missed the measured gap, mostly an edge of absorption, by 0.7 eV on average, and was usually too wide."}, "notes": ["HSE06's band edges were sought on its k-mesh, at points where the ground state's bands lie at or near their edges, and where its own levels pointed to a narrower gap. So a place that symmetry doesn't fix is usually taken from those bands, and is only rough.", "Excitations within a partly filled d shell can absorb light far below this gap.", "Coordinates of k are in the reciprocal axes of the conventional cell.", "The remaining notes are on the crystal's structure and ground state.", "r²SCAN+U can choose the wrong magnetic order, or give one to a crystal that really has none."], "structure": {"cell": {"a": 5.349, "b": 6.135, "c": 9.103, "beta": 125.83}, "sites": [["La", "2a", 0, 0.1555, 0], ["Zn", "2a", 0.4987, 0.1451, 0.5007], ["Fe", "2a", 0.2414, 0.3099, 0.7408], ["Ti", "2a", 0.7511, 0.3116, 0.257], ["O", "2a", 0.062, 0.103, 0.3028], ["O", "2a", 0.3726, 0.4262, 0.2063], ["O", "2a", 0.4665, 0.0941, 0.7006], ["O", "2a", 0.533, 0.2306, 0.0038], ["O", "2a", 0.8448, 0.2255, 0.498], ["O", "2a", 0.95, 0.4395, 0.7909]], "relaxed_in": "r²SCAN+U (U = 2.5 eV on Fe and 1.4 eV on Ti)", "starting_structure": "a calculated one from the Alexandria database"}, "values": {"band_gap_eV": 3.8, "gap_type": "indirect, but nearly direct", "valence_top_at": "zone-boundary point k = (0.5, 0, 0)", "conduction_bottom_at": "near k = (0.01, 0.24, −0.37)", "least_direct_gap_eV": 3.82, "least_direct_gap_at": "zone-boundary point k = (0.5, 0, 0)", "sizes_of_the_largest_moments_within_atomic_spheres_μB": {"Fe": 3.86, "O": 0.17}}, "ground_state": {"method": "r²SCAN+U", "program": "dft", "energy_above_hull_meV_per_atom": 89, "band_gap_eV": 2.72, "magnetic_order": "antiferromagnetic"}, "run_times": {"this_property": ["HSE06 single point with band energies (20 atoms, 36 k-points, bands at 8 k-points, spin-polarised): 79 s on 16 vCPUs (AMD EPYC)."]}}